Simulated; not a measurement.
{"formula": "Bi2O3", "space_group": "P2_1/c", "property": "lattice thermal conductivity", "of": {"temperature_K": 600}, "method": {"name": "the phonons' Boltzmann equation with three-phonon, four-phonon and isotope scattering, and wave-like tunnelling between branches, on forces from r²SCAN", "program": "The DFT code, phono3py 4.13 and FourPhonon 1.3, with our own scripts for the force constants", "known_error": "In our tests near 300 K, some in PBEsol, crystals that were too anharmonic for this method or had imaginary modes came out at 0.3 to 4 times the measured value."}, "notes": ["An element's sites are numbered in the order in which the structure lists them.", "Wavevectors q are in the reciprocal axes of the conventional cell.", "The vibrations are calculated without spin–orbit coupling, which can shift them with such heavy atoms.", "The remaining notes are on the crystal's structure and ground state.", "With spin–orbit coupling a gap in r²SCAN is usually too narrow, so it needn't be nearer the real one than the gap without."], "caution": "Some of these results are doubtful; see the notes after them.", "values": {"conductivity_W_per_m_K": null}, "structure": {"cell": {"a": 9.309, "b": 7.342, "c": 10.114, "beta": 102.54}, "sites": [["Bi", "4e", 0.073, 0.1275, 0.1643], ["Bi", "4e", 0.2103, 0.5943, 0.0732], ["Bi", "4e", 0.2909, 0.1152, 0.9335], ["Bi", "4e", 0.4149, 0.5958, 0.8189], ["O", "4e", 0.0712, 0.1324, 0.825], ["O", "4e", 0.2163, 0.5614, 0.5748], ["O", "4e", 0.2217, 0.0466, 0.3434], ["O", "4e", 0.2683, 0.1966, 0.6136], ["O", "4e", 0.3068, 0.6419, 0.2838], ["O", "4e", 0.4187, 0.6481, 0.0304]], "relaxed_in": "r²SCAN", "starting_structure": "a calculated one from the Materials Project"}, "ground_state": {"method": "r²SCAN", "program": "dft", "energy_above_hull_meV_per_atom": 10, "magnetic_order": "none"}, "notes_on_the_results": {"notes": ["The conductivity isn't settled, since at 600 K the calculated widths of its phonons are on average 13.1% of their frequencies, and we trust this perturbation theory only up to 8%. The fitted force constants give no imaginary phonon.", "The solution itself came to 0.81 W/(m K), as a mean over directions. That and the figures below may be far off, and count as no values. In our tests, crystals that were too anharmonic mostly came out at 0.4 to 0.9 times their measured conductivities, but CuI at 4 times. The force constants were fitted to the forces in 70 randomly displaced supercells, with Born charges found by perturbation theory with r²SCAN.", "By direction, the solution came to 0.67 W/(m K) along a, 1.00 along b and 0.78 along c.", "The heat capacity is 2.35 MJ/(m³ K). In displacements as large as classical thermal motion's, the cubic forces are 22% of the harmonic ones. The strongest bonds set that figure, which says little of a loosely held atom. Over all the modes, most of which carry little heat, the phonons' widths are on average 13.1% of their frequencies. Four-phonon collisions make 23% of the scattering of those that carry the heat.", "Half of the heat is carried by phonons below 24 cm⁻¹, and nine tenths below 301, in a spectrum that reaches 611. Half is carried by free paths of over 5.0 nm, in modes that hold 0.45% of the heat capacity. Half is carried by phonons that are faster than 1.5 km/s, and half by those that live longer than 3.3 ps. These medians follow whichever modes still carry the heat, so more scattering can raise them.", "By frequency, in steps of 50 cm⁻¹ from zero, the shares of the heat are 72, 7, 3, 3, 3, 1, 3, 2 and 1%, with 4% above 450. By branch, counted from the lowest at each wavevector, the first 6 carry 27, 22, 14, 3, 2 and 1%, and the other 114 together 31%.", "These are the 8 modes with the largest shares of the heat on this mesh of 125 wavevectors, each with its number of equivalent wavevectors, its frequency, speed and lifetime, and their joint share: branch 1 at q = (1/5, 0, 0), ×2, 11 cm⁻¹, 1.8 km/s, 22 ps, 5.5%; branch 1 at q = (0, 0, 1/5), ×2, 12 cm⁻¹, 1.8 km/s, 23 ps, 5.1%; branch 3 at q = (1/5, 0, 0), ×2, 18 cm⁻¹, 2.5 km/s, 8.2 ps, 3.7%; branch 2 at q = (1/5, 0, 0), ×2, 13 cm⁻¹, 1.7 km/s, 14 ps, 3.0%; branch 3 at q = (1/5, 0, −1/5), ×2, 23 cm⁻¹, 2.4 km/s, 7.0 ps, 3.0%; branch 2 at q = (0, 0, 1/5), ×2, 13 cm⁻¹, 1.9 km/s, 11 ps, 2.7%; branch 1 at q = (0, 1/5, 0), ×2, 15 cm⁻¹, 1.7 km/s, 7.9 ps, 2.2%; branch 2 at q = (0, 1/5, 1/5), ×4, 20 cm⁻¹, 1.7 km/s, 4.7 ps, 2.2%. The modes nearest Γ also stand for the longer waves that the mesh misses, so their shares, and those of the lowest frequencies, depend on the mesh. The four-phonon rates are sampled at random, so the lifetime and share of a mode that is scattered mostly that way can be far off.", "It would be 9% higher without four-phonon scattering, the same with one isotope of each element, and the same by relaxation times. Tunnelling between modes gives 73% of it, or 0.59 W/(m K), which is left out of the shares of the heat above. Our own correction for the longest sound waves, which phono3py's mesh samples poorly, gives 5% of the conductivity. In grains of 100 nm, whose walls scatter every phonon, it is 0.79 W/(m K), or 98% as much. That includes 0.59 W/(m K) of tunnelling, which was calculated again with the walls' scattering added to the modes' widths. Of the heat in those grains, tunnelling aside, half is carried below 28 cm⁻¹ and nine tenths below 335, and the lowest three branches carry 60%. With tunnelling, the conductivity within such a grain is 0.64 W/(m K) along a, 0.98 along b and 0.76 along c. Tunnelling isn't calculated again for the mean values without four-phonon scattering and with one isotope of each element, but is held at 0.59 W/(m K).", "By the fitted force constants, the lowest optical mode at Γ is 33 cm⁻¹, with 91% of its kinetic energy on Bi (41% on Bi3 and 25% on Bi2); and the lowest mode of the waves that double the cell, at q = (1/2, 0, 0), is 25 cm⁻¹, with 92% of its kinetic energy on Bi (32% on Bi3 and 31% on Bi2). Under 40 cm⁻¹ the fit can be off by tens of cm⁻¹, and can hide a weak instability. A mode can be low because its atoms are heavy, so these shares needn't show which atom is held most loosely.", "At 600 K its phonons are strongly damped. Heat then also shifts their frequencies, which is left out, and can change the value by a third or more.", "A separate calculation of its harmonic spectrum, by frozen waves, found no imaginary mode at its own wavevectors.", "The remaining notes are on the crystal's structure and ground state.", "The crystal lies 10 meV per atom above another structure of this formula, a measured one (COD 1526458) in space group P2_1/c too but with its atoms arranged differently.", "The ground state's band edges weren't searched for again with spin–orbit coupling, so its gap with that may be too wide.", "Without spin–orbit coupling, a wide gap in r²SCAN of an oxide of Bi is typically within about 10% of the measured edge of absorption."]}, "run_times": {"this_property": ["Drawing of randomly displaced supercells: 4 s on 4 vCPUs (AMD EPYC).", "r²SCAN single point, 74 runs: from 9 s (120 atoms, 1 k-point) to 95 s (200 atoms, 4 k-points) on 16 vCPUs, summing to 32 min.", "r²SCAN DFPT permittivity and Born charges with their ground state (40 atoms, 24 k-points, further k-points of its own for the field's response): 85 s on 16 vCPUs (AMD EPYC).", "phono3py and FourPhonon, phonon Boltzmann transport with three-phonon scattering and randomly sampled four-phonon processes, after a fit of force constants to given forces (40 atoms, 125 three-phonon q-points): 13 min on 16 vCPUs (Intel Xeon).", "Together these used 12 vCPU-hours."]}}